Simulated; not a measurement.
{"formula": "Y5Co2Ag", "space_group": "I4/mcm", "property": "electric field gradients and quadrupole couplings", "method": {"name": "r²SCAN", "program": "dft", "known_error": "In our tests on 74 crystals, none a known magnet or with a U, 83 quadrupole couplings lay typically 10% from the measured ones, but small ones can be far off, and in four salts with nearly degenerate d orbitals Fe's Mössbauer splittings were mostly 1.6 to 3 times too large."}, "notes": ["The gradients are for atoms at rest. Vzz is the tensor's principal value of largest size. A coupling is the size of eQVzz/h, for the isotope's tabulated quadrupole moment Q (Stone, IAEA, INDC(NDS)-0833, 2021). A site's number counts its element's sites in the structure's order.", "The gradients are those of the magnetic state, whose order, uneven filling of the orbitals or slight distortion can give a site a gradient or an asymmetry that the structure's symmetry forbids. Where it makes a site's atoms differ, the largest is given. An NQR line leaves out the hyperfine field of that order, which would split it.", "The remaining notes are on the crystal's structure and ground state.", "r²SCAN puts the magnetic metals Cr, Fe and Co too low in energy beside many of their compounds, so one that has been made can seem unstable, most of all where that element is among its competing phases.", "r²SCAN can give a metal moments that are too large, or that the real one lacks, and can choose the wrong order."], "caution": "Some of these results are doubtful; see the notes after them.", "values": {"sites": {"Y1": {"Vzz_1e21_V_per_m2": 5.75, "asymmetry": 0.0}, "Y2": {"Vzz_1e21_V_per_m2": 1.06, "asymmetry": 0.64}, "Co": {"Vzz_1e21_V_per_m2": 3.33, "asymmetry": 0.33, "Vzz_axis": "along c", "isotope": "59Co", "quadrupole_coupling_size_MHz": 33.8, "highest_NQR_line_MHz": 7.17}, "Ag": {"Vzz_1e21_V_per_m2": 0.31, "asymmetry": 0.0}}}, "structure": {"cell": {"a": 7.684, "c": 13.015}, "sites": [["Y", "4c", 0, 0, 0], ["Y", "16l", 0.1585, 0.6585, 0.1355], ["Co", "8h", 0.3644, 0.8644, 0], ["Ag", "4a", 0, 0, 0.25]], "relaxed_in": "r²SCAN", "starting_structure": "a calculated one from the Alexandria database"}, "ground_state": {"method": "r²SCAN", "program": "dft", "energy_above_hull_meV_per_atom": 43, "magnetic_order": "ferrimagnetic"}, "notes_on_the_results": {"notes": ["By Löwdin's projections, Co's d orbitals hold 7.93 electrons, and dxy + dx²−y² − (dxz + dyz)/2 − dz² is +0.04, with z along the axis of Vzz. These counts move charge from anions to cations, so they compare only between sites with like neighbours, and to about 0.03 electron. A positive imbalance makes Vzz more positive, but uneven p orbitals, which aren't counted, often outweigh it.", "At Y1, Y2 and Ag, a coarser mesh of k-points may change the gradient by up to a quarter, or by 0.04 × 10²¹ V/m² where it is small."]}, "run_times": {"this_property": ["r²SCAN single point with electric field gradients, 2 runs (16 atoms, spin-polarised): 52 s (245 k-points) and 1.8 min (600 k-points) on 16 vCPUs (AMD EPYC).", "r²SCAN single point (16 atoms, 256 k-points, spin-polarised): 75 s on 16 vCPUs (AMD EPYC).", "Together these used 62 vCPU-minutes."]}}